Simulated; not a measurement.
{"property": "formation energy and charge levels of a defect in a 2D semiconductor or insulator", "host": "monolayer MoSi₂N₄ (MoSi₂N₄ type (α₁))", "formula": "MoSi2N4", "defect": "a vacancy on a site of Mo", "symbol": "v_Mo", "series": ["Atoms on a site of Mo, in monolayer MoSi₂N₄, with what is put in changing", "Monolayers with a vacancy on the site of a cation, with the host changing"], "method": "Plane-wave PAW DFT in our DFT code, on a free-standing monolayer that repeats only in its plane, with no symmetry and no vibrations. r²SCAN+rVV10 made 67 rough relaxations in a cell of 112 sites at one k-point, from different sites, remade bonds, random moves and net spins, and from the lowest neutral shapes among 120 relaxations in the learned potential PET-MAD and in another. r²SCAN+rVV10 relaxed the lowest few at each charge in the main cell of 252 sites at Γ, and HSE06, which has no dispersion here, relaxed the lowest few of those, and each charge's shape at the next. r²SCAN+rVV10 also tried HSE06's lowest. rev-vdW-DF2 relaxed only r²SCAN+rVV10's lowest, or failing that HSE06's. Each of these three functionals has its own lattice, which is held. Forces were brought under 0.025 eV/Å. The charges from −2 to +2 were tried. The screened hybrid is a single point on HSE06's structure. It is r²SCAN with a share of exact exchange that follows the sheet's calculated screening, from 10% at short range to 100% at long range. Spin–orbit coupling is only in the values that name it, which are single points with any moment along the normal. Each listed charge's lowest state in the main cell was tested by our DFT code's search for lower electronic states. A charged cell is corrected to a lone defect by our own form of the dielectric-slab correction (after Komsa and others, Phys. Rev. X 4, 031044), with r²SCAN+rVV10's static polarisabilities and the far atoms' potentials.", "lab_check_and_known_error": "This kind missed its lab check for levels, sites and ionisation energies, and passed it for the type of doping. The levels were measured by tunnelling in Mo and W dichalcogenides on substrates, while these sheets are free, and are themselves uncertain by 0.1 to 0.35 eV. With spin–orbit shifts added, HSE06's one-electron levels missed 21 measured depths by 0.30 eV on average (14% of the gap, against a mark of 10%), mostly by being shallower, and ordered 87% of clearly different pairs rightly. Its charge transition levels missed 12 by 0.29 eV (15%), the screened hybrid's by 0.27 (14%), and both ordered only 55% rightly. HSE06 had the measured type of doping in 24 of 26 cases, and the site, shape or spin in 10 of 14, some of them measured on thicker crystals, and two hosts' ionisation energies missed by 3% on average. Before doubtful measurements were set aside those were 25 of 29, 10 of 15 and, for three hosts, 6%. No formation energy was checked against a measurement. In r²SCAN+rVV10, and mostly in Mo and W dichalcogenides, a cell about twice as large moved formation energies and levels by 0.02 eV on average (under 1% of the mean energy or gap), though a shallow carrier's can move by 0.2. In that functional VASP repeated 49 formation energies to 0.02 eV on average (0.7% of their mean size), and 99 levels to under 0.01 eV (0.3% of the gap). In 59 cases from across this kind, a search with three times the starts found an HSE06 state that was over 0.1 eV lower (4% of a typical gap) at 10 of 195 charges, by up to 0.85 eV, though at none in a Mo or W dichalcogenide.", "definitions": "A defect counts as named while its guests stay near their sites and no other atom leaves its own by most of a bond. Other defects of the same atoms, such as swaps, weren't searched in full. Charge transition levels are thermodynamic, between the lowest shapes and spins found at each charge, and include the weakly screened energy of charging a sheet in vacuum. Of the band gaps, only the screened hybrid's and G₀W₀'s have that energy too, so a level just beyond another method's edge (a negative depth) can be inside a free sheet's gap. The screened hybrid's depths can be a few tenths of an eV too large, as its gap is mostly wider than G₀W₀'s and lacks spin–orbit coupling. A substrate or a dielectric would narrow the gap, and make donors and acceptors shallower. A carrier spreads over the cell if its mean weight on the outer half of the atoms is over 60% of that on all. A charge that is only such a carrier isn't counted, and a method that doesn't hold a charge has no value for its levels. A defect that is positive at mid-gap acts as a donor, and one that is negative as an acceptor, while a neutral one may still be a deep trap. There two charges are given where a level lies within 0.1 eV, and a neutral defect's spread carrier counts as given up. The screening length is 2π times the in-plane polarisability. One-electron levels are Kohn–Sham eigenvalues above that method's valence band, aligned by the far atoms with no charge correction. They're among the ten bands on either side of the last filled one, less those that spread over the cell. Without spin or spin–orbit coupling each holds two electrons. HSE06's solid reservoirs have r²SCAN+rVV10's cells, which are scaled to its own minimum unless they hold layers, chains or molecules. In a limit that is rich in one of the host's elements, the monolayer sets the other's, and no further compound is considered. A method in which the monolayer is unstable against its elements has no such limits. Heights count from the bent sheet, and nearest atoms are in Å from the defect's middle, with z along the normal. Moments are Hirshfeld's. A small v is a vacancy.", "notes": ["In r²SCAN+rVV10 the level to the charge +2 lies well inside the valence band, and isn't listed.", "At the charge +1, r²SCAN+rVV10 didn't hold a further hole at the defect.", "The charge -3 wasn't tried, and may be stable too."], "host_values": {"lattice_constants_Å": {"HSE06": [2.883], "r²SCAN+rVV10": [2.89], "rev-vdW-DF2": [2.903]}, "bonds_in_HSE06_Å": {"Si–N": [1.73, 1.74], "Mo–N": [2.07]}, "band_gap_eV": {"HSE06": 2.28, "screened hybrid": 2.85, "r²SCAN+rVV10": 1.9, "rev-vdW-DF2": 1.77, "r²SCAN+rVV10 with spin–orbit coupling": 1.9, "G₀W₀ from r²SCAN, on HSE06's structure": 2.65}, "valence_band_from_the_vacuum_eV": {"HSE06": -5.79, "screened hybrid": -6.03, "r²SCAN+rVV10": -5.47, "rev-vdW-DF2": -5.58, "r²SCAN+rVV10 with spin–orbit coupling": -5.47}, "static_screening_length_in_r²SCAN+rVV10_Å": 49.4, "formation_energy_eV_per_formula_unit": {"HSE06": -7.01, "r²SCAN+rVV10": -7.9, "rev-vdW-DF2": -7.17}}, "formation_energy_when_neutral_eV": {"from bcc Mo": {"HSE06": 9.01, "r²SCAN+rVV10": 8.49, "rev-vdW-DF2": 8.17}}, "charge_with_the_Fermi_level_at_mid_gap": {"HSE06": "0 or -1", "screened hybrid": "0 or -1", "r²SCAN+rVV10": "0 or -1", "rev-vdW-DF2": "0 or -1"}, "charges_stable_within_the_gap": {"HSE06": [0, -1, -2], "screened hybrid": [0, -1, -2]}, "charge_transition_levels": [{"transition": "(0/-1)", "from_the_vacuum_eV": {"HSE06": -4.61, "screened hybrid": -4.57, "r²SCAN+rVV10": -4.52, "rev-vdW-DF2": -4.65, "r²SCAN+rVV10 with spin–orbit coupling": -4.52}, "above_the_valence_band_eV": {"HSE06": 1.19, "screened hybrid": 1.46, "r²SCAN+rVV10": 0.96, "rev-vdW-DF2": 0.93, "r²SCAN+rVV10 with spin–orbit coupling": 0.96}, "below_the_conduction_band_eV": {"HSE06": 1.09, "screened hybrid": 1.39, "r²SCAN+rVV10": 0.95, "rev-vdW-DF2": 0.84, "r²SCAN+rVV10 with spin–orbit coupling": 0.95}}, {"transition": "(-1/-2)", "from_the_vacuum_eV": {"HSE06": -3.71, "screened hybrid": -3.67, "r²SCAN+rVV10": -3.63, "rev-vdW-DF2": -3.77, "r²SCAN+rVV10 with spin–orbit coupling": -3.63}, "above_the_valence_band_eV": {"HSE06": 2.09, "screened hybrid": 2.36, "r²SCAN+rVV10": 1.84, "rev-vdW-DF2": 1.81, "r²SCAN+rVV10 with spin–orbit coupling": 1.85}, "below_the_conduction_band_eV": {"HSE06": 0.19, "screened hybrid": 0.49, "r²SCAN+rVV10": 0.06, "rev-vdW-DF2": -0.05, "r²SCAN+rVV10 with spin–orbit coupling": 0.06}}], "agreement_of_the_methods": "HSE06, r²SCAN+rVV10 and rev-vdW-DF2 agree on the sign of the formation energy from the elements, and span 0.84 eV, or 9% of the largest. HSE06, screened hybrid, r²SCAN+rVV10 and rev-vdW-DF2 agree on its charge at mid-gap, though a level lies close to there. From the vacuum, the 4 functionals' (0/-1) levels span 0.13 eV, or 6% of HSE06's gap. From the vacuum, the 4 functionals' (-1/-2) levels span 0.14 eV, or 6% of HSE06's gap.", "states": [{"charge": 0, "method": "HSE06", "net_spin_μB": 0, "structure": "A site of Mo is empty, and around it N–N is 2.49 Å, against 2.46 Å in the perfect sheet.", "one_electron_levels_in_the_gap_eV": {"HSE06": ["1.18 (×2): empty, 60% on Mo, 37% on N", "2.02: empty, 64% on Mo, 32% on N"], "r²SCAN+rVV10 with spin–orbit coupling": ["0.68 (×2): empty", "0.71 (×2): empty", "1.47 (×2): empty"]}, "nearest_atoms": ["N 0.00 1.83 -1.25", "N 1.58 -0.91 -1.25", "N -1.58 -0.91 1.25", "N 0.00 1.83 1.25", "N 1.58 -0.92 1.25", "N -1.58 -0.92 -1.25", "Mo -1.38 2.52 0.00", "Mo 1.50 -2.46 0.00", "Mo 2.88 -0.06 0.00", "Mo 1.38 2.52 0.00", "Mo -2.88 -0.06 0.00", "Mo -1.50 -2.46 0.00"]}, {"charge": -1, "method": "HSE06", "net_spin_μB": 1, "structure": "A site of Mo is empty, and around it N–N is 2.47 (×2) and 2.50 Å, against 2.46 Å in the perfect sheet.", "largest_moments_μB": ["Mo 0.32", "Mo 0.31", "Mo 0.13", "Mo 0.12"], "one_electron_levels_in_the_gap_eV": {"HSE06": ["0.59: up, filled, 58% on Mo, 39% on N", "1.40: up, empty, 59% on Mo, 39% on N", "2.02: up, empty, 62% on Mo, 34% on N", "1.51: down, empty, 60% on Mo, 37% on N", "1.64: down, empty, 63% on Mo, 35% on N"], "r²SCAN+rVV10 with spin–orbit coupling": ["0.59: filled", "0.92: empty", "1.00: empty", "1.09: empty", "1.53: empty", "1.72: empty"]}, "charge_correction_eV": 1.13, "nearest_atoms": ["N 1.55 -0.91 1.24", "N 1.55 -0.91 -1.24", "N -0.02 1.80 1.24", "N -0.02 1.80 -1.24", "N -1.60 -0.92 1.25", "N -1.60 -0.92 -1.25", "Mo 1.50 -2.44 0.00", "Mo -1.37 2.52 0.00", "Mo 2.88 -0.03 0.00", "Mo 1.41 2.51 0.00", "Mo -2.88 -0.07 0.00", "Mo -1.50 -2.46 0.00"]}, {"charge": -2, "method": "HSE06", "net_spin_μB": 2, "structure": "A site of Mo is empty, and around it N–N is 2.47 Å, against 2.46 Å in the perfect sheet.", "largest_moments_μB": ["Mo 0.28", "Mo 0.28", "Mo 0.27", "Mo 0.27", "Mo 0.27", "Mo 0.27"], "one_electron_levels_in_the_gap_eV": {"HSE06": ["0.88 (×2): up, filled, 57% on Mo, 40% on N", "1.98: up, empty, 59% on Mo, 36% on N, 5% on Si", "1.95 (×2): down, empty, 62% on Mo, 35% on N"], "r²SCAN+rVV10 with spin–orbit coupling": ["0.82: filled", "0.86: filled", "1.39 (×2): empty", "1.59: empty"]}, "charge_correction_eV": 4.46, "nearest_atoms": ["N 0.00 1.80 1.23", "N 1.56 -0.90 1.23", "N -1.56 -0.90 1.23", "N -1.56 -0.90 -1.23", "N 0.00 1.80 -1.23", "N 1.56 -0.90 -1.23", "Mo 2.87 -0.05 0.00", "Mo 1.39 2.52 0.00", "Mo -1.48 -2.46 0.00", "Mo -1.39 2.52 0.00", "Mo 1.48 -2.46 0.00", "Mo -2.88 -0.05 0.00"], "next_states_found": [{"higher_by_eV": {"HSE06": 0.07}, "net_spin_μB": 0, "structure": "A site of Mo is empty, and around it N–N is 2.47 Å, against 2.46 Å in the perfect sheet. Its moments are opposed (a broken-symmetry state), so this isn't a true gap between multiplets."}]}], "run_times": ["r²SCAN+rVV10 single point in our DFT code (112 atoms): 21 s on 4 vCPUs (AMD EPYC).", "r²SCAN+rVV10 rough relaxations of the search, up to eight in turn, in our DFT code, 17 runs (111 atoms): 38 to 1,855 s each on 4 vCPUs (AMD EPYC, Intel Xeon).", "relaxations with a learned potential, and not DFT (111 atoms): 12 s on one shared H100.", "relaxations with the learned potential PET-MAD, and not DFT (111 atoms): 145 s on 16 vCPUs (Intel Xeon).", "r²SCAN+rVV10 single point in our DFT code, 5 runs (251 to 252 atoms): 46 to 181 s each on 16 vCPUs (AMD EPYC, AMD EPYC 9755, Intel Xeon).", "r²SCAN+rVV10 relaxation in our DFT code, 10 runs (251 atoms): 74 to 282 s each on 16 vCPUs (AMD EPYC, Intel Xeon).", "HSE06 single point in our DFT code (252 atoms): 15 s on one H200.", "HSE06 relaxation in our DFT code, 5 runs (251 atoms): 13 to 51 s each on one H200.", "HSE06 search for a lower electronic state in our DFT code, 3 runs (251 atoms): 51 to 59 s each on one H200.", "r²SCAN+rVV10 search for a lower electronic state in our DFT code, 4 runs (251 atoms): 264 to 3,487 s each on 16 vCPUs (AMD EPYC, Intel Xeon).", "screened hybrid single point in our DFT code (252 atoms): 31 s on one H200.", "screened hybrid single point with a search for a lower electronic state in our DFT code (251 atoms): 8,098 s on 16 vCPUs (Intel Xeon).", "rev-vdW-DF2 single point in our DFT code (252 atoms): 52 s on 16 vCPUs (AMD EPYC).", "rev-vdW-DF2 relaxation with a search for a lower electronic state in our DFT code, 3 runs (251 atoms): 290 to 1,400 s each on 16 vCPUs (AMD EPYC, Intel Xeon).", "r²SCAN+rVV10 spin–orbit single point in our DFT code (252 atoms): 25 s on one H200.", "r²SCAN+rVV10 spin–orbit single point with a search for a lower electronic state in our DFT code, 2 runs (251 atoms): 32 to 53 s each on one H100.", "screened hybrid single point with a search for a lower electronic state in our DFT code (251 atoms): 137 s on one H200.", "r²SCAN+rVV10 spin–orbit single point with a search for a lower electronic state in our DFT code (251 atoms): 46 s on one H200.", "screened hybrid single point with a search for a lower electronic state in our DFT code (251 atoms): 135 s on one H100."]}